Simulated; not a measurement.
{"formula": "Li4FeIrO6", "space_group": "C2", "property": "altermagnetism and spin splitting", "method": {"name": "r²SCAN+U (U = 2.5 eV on Fe)", "program": "dft", "known_error": "Its classing of a given order agreed with a second analysis for all 137 antiferromagnets in our tests, so it is as sure as the calculated order and structure."}, "notes": ["These values belong to the calculated collinear order, which may well not be the real one, and another order would have others.", "The values leave out spin–orbit coupling.", "The remaining notes are on the crystal's structure and ground state.", "The ground state's two gaps alone don't show whether spin–orbit coupling has inverted the bands.", "With spin–orbit coupling a gap in r²SCAN+U is usually too narrow, unless the bands are inverted, so it needn't be nearer the real one than the gap without.", "The magnetic orders were compared without spin–orbit coupling, which is strong on Ir, and can change which is lowest.", "r²SCAN+U can choose the wrong magnetic order, or give one to a crystal that really has none."], "caution": "The crystal's structure or ground state is in some doubt; see the notes after the results.", "structure": {"cell": {"a": 5.089, "b": 8.855, "c": 5.065, "beta": 109.37}, "sites": [["Li", "2a", 0, 0, 0], ["Li", "2a", 0, 0.3185, 0], ["Li", "2a", 0, 0.6658, 0], ["Li", "2b", 0, 0.1655, 0.5], ["Fe", "2b", 0, 0.8253, 0.5], ["Ir", "2b", 0, 0.4963, 0.5], ["O", "4c", 0.2304, 0.6606, 0.7384], ["O", "4c", 0.2405, 0.4895, 0.2737], ["O", "4c", 0.2487, 0.3373, 0.7336]], "relaxed_in": "r²SCAN+U (U = 2.5 eV on Fe)", "starting_structure": "a calculated one from the Open Quantum Materials Database"}, "values": {"is_altermagnet": false, "largest_spin_moment_within_a_sphere_μB": 3.93}, "ground_state": {"method": "r²SCAN+U", "program": "dft", "energy_above_hull_meV_per_atom": 18, "magnetic_order": "antiferromagnetic"}, "notes_on_the_results": {"notes": ["In the calculated order, spins are opposed in all of the Fe–Ir pairs at 2.91 Å and in all at 2.96 Å. The real crystal's pattern can be another.", "It isn't an altermagnet, since a translation takes one spin's atoms to the other's, which makes the two spins' bands the same at every k-point. None of the orders that were searched is one.", "The remaining notes are on the crystal's structure and ground state.", "The crystal has moments on Ir, which has no U, and in our tests on such compounds so narrow a gap in r²SCAN+U was typically a seventh of HSE06's."]}}